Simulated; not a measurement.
{"formula": "C4H6Mn2O6", "space_group": "P2_1/c", "property": "surface energy and band edges", "of": {"face": "(0 1 0)", "termination": "H2O, with O at 0.23 Å beneath it as cut"}, "method": {"name": "r²SCAN+U+rVV10 (U = 1.7 eV on Mn) on a slab, with HSE06 for the band edges that are marked so", "program": "dft", "known_error": "Magnets with a gap are untested, and on ten faces of other crystals ionisation energies were on average 0.8 eV too low in r²SCAN and 0.4 eV off in HSE06, and up to 1.7 and 1.1 too low. No slab in those tests had a U."}, "notes": ["The slab was started in the crystal's magnetic order, and no other was tried at the face.", "The band edges are the crystal's own, and leave out the face's states in the gap.", "The moments are sizes, for each element's outermost atoms, however deep those lie. Each is within a sphere whose radius is about 0.4 of its atom's shortest bond, so a change in that bond at the face changes the value by that alone.", "The cut breaks 4.3 C–O (1.25 Å) and 4.3 Mn–O (2.16 Å) bonds per nm², for the two new faces together.", "With a U, the d or f electrons at a face may have several states, and no other was sought.", "The slab is bare and stoichiometric. A learned potential (PET-OMat) chose its cut and starting positions, from which r²SCAN+U+rVV10 relaxed it, with its middle held. A reconstruction may have been missed.", "The remaining notes are on the crystal's structure and ground state.", "In our tests on oxides of divalent Mn or Ni, the gap in r²SCAN with a U was mostly too narrow, by up to 1.8 eV.", "r²SCAN+U+rVV10 can choose the wrong magnetic order, or give one to a crystal that really has none."], "caution": "Some of these results are doubtful; see the notes after them.", "values": {"surface_energy_J_per_m2": 0.47, "ionisation_energy_eV": 4.88, "electron_affinity_eV": 1.39, "ionisation_energy_hse06_eV": 5.55, "electron_affinity_hse06_eV": 0.91, "gap_at_face_eV": 3.31, "filled_surface_states_above_valence_top_eV": 0.18, "tensile_surface_stress_averaged_over_directions_N_per_m": -0.4, "outer_atoms_move_out_from_slab_middle_A": {"H": {"least": 0.33, "greatest": 0.58}, "O": 0.02}, "moment_within_spheres_of_topmost_atoms_μB": {"Mn": 3.98}, "their_moment_within_spheres_in_the_crystal_μB": {"Mn": 4.25}}, "structure": {"cell": {"a": 7.911, "b": 7.407, "c": 5.836, "beta": 92.06}, "sites": [["Mn", "4e", 0.0267, 0.1017, 0.2571], ["H", "4e", 0.194, 0.6851, 0.9247], ["H", "4e", 0.4357, 0.6917, 0.55], ["H", "4e", 0.4926, 0.5297, 0.7585], ["C", "4e", 0.3009, 0.1414, 0.9113], ["C", "4e", 0.4816, 0.0762, 0.9154], ["O", "4e", 0.0746, 0.6596, 0.9097], ["O", "4e", 0.1842, 0.0263, 0.9448], ["O", "4e", 0.2736, 0.1945, 0.3725]], "relaxed_in": "r²SCAN+U+rVV10 (U = 1.7 eV on Mn)", "starting_structure": "a measured one from the Crystallography Open Database", "slab": {"atoms": 108, "thickness_A": 22.2, "surface_cell": {"a": 5.84, "b": 7.91, "gamma": 87.9}}}, "ground_state": {"method": "r²SCAN+U+rVV10", "program": "dft", "energy_above_hull_meV_per_atom": 76, "magnetic_order": "antiferromagnetic"}, "notes_on_the_results": {"notes": ["Relaxing forms new C–O bonds of 1.27 Å in place of severed ones.", "It moves O atoms by up to 1.5 Å, so the values are of a face that has rearranged, and may no longer end as it was cut.", "Another cut of this face gives 0.47 J/m²."]}, "run_times": {"this_property": ["The learned potential PET-OMat, first guess at the structure, which DFT may not use (36 atoms): 11 s on 4 vCPUs (AMD EPYC).", "The learned potential PET-OMat, screening and relaxations of candidate slabs, 4 runs: from 5.0 min (at most 96 atoms, 1 face) to 13 min (at most 200 atoms, 10 faces) on 16 vCPUs, summing to 34 min.", "r²SCAN+U+rVV10 relaxation in a fixed cell, 7 runs (spin-polarised, cell with vacuum): from 91 s (72 atoms, 9 k-points, 8 steps) to 3.4 min (216 atoms, 3 k-points, 8 steps) on 16 vCPUs (AMD EPYC), summing to 17 min.", "r²SCAN+U+rVV10 single point, 13 runs (spin-polarised): from 14 s (36 atoms, 45 k-points) to 2.5 min (216 atoms, 6 k-points, cell with vacuum) on 16 vCPUs (AMD EPYC), summing to 11 min.", "r²SCAN+U+rVV10 single point with band energies, 5 runs (spin-polarised): from 10 s (36 atoms, 16 k-points, bands at 1 k-point) to 6.3 min (216 atoms, 6 k-points, bands at 17 k-points, cell with vacuum) on 16 vCPUs (AMD EPYC), summing to 13 min.", "HSE06 single point with band energies (36 atoms, 16 k-points, bands at 2 k-points, spin-polarised): 70 s on 16 vCPUs (AMD EPYC).", "HSE06 single point, 3 runs (spin-polarised, cell with vacuum): from 2.2 min (72 atoms, 6 k-points) to 4.5 min (144 atoms, 2 k-points) on 16 vCPUs (AMD EPYC), summing to 9.1 min.", "Together these used 23 vCPU-hours.", "These runs were for 4 cuts of its faces together."]}}